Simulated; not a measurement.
{"formula": "Ni4AuZn5", "space_group": "P4/mmm", "property": "plasma frequency and Fermi velocity", "method": {"name": "r²SCAN", "program": "The DFT code and BoltzTraP2 26.3.1", "known_error": "In our tests on 28 metals, its plasma frequencies missed the measured ones by 13% in the median and were mostly too high, most of all in the magnets Fe and FeSn, at 1.7 and 2.6 times the measured."}, "notes": ["BoltzTraP2 interpolated the bands from 180 irreducible k-points. The sums over the Fermi surface are at 300 K, without spin–orbit coupling. The plasma frequency is Drude's, unscreened. All electrons are taken to have one mean free path λ, which isn't calculated. Correlations that make electrons heavier are left out."], "structure": {"cell": {"a": 2.731, "c": 16.646}, "sites": [["Ni", "2g", 0, 0, 0.2188], ["Ni", "2g", 0, 0, 0.4064], ["Au", "1a", 0, 0, 0], ["Zn", "1d", 0.5, 0.5, 0.5], ["Zn", "2h", 0.5, 0.5, 0.1248], ["Zn", "2h", 0.5, 0.5, 0.3132]], "relaxed_in": "r²SCAN", "starting_structure": "a calculated one from the Alexandria database"}, "values": {"plasma_frequency_eV": 6.17, "rms_fermi_velocity_1e5_m_per_s": 7.62, "resistivity_times_mean_free_path_1e-16_ohm_m2": 10.8, "lowest_plasma_frequency_eV": 5.62, "highest_plasma_frequency_eV": 7.15, "resistivity_times_mean_free_path_along_best_axis_1e-16_ohm_m2": 8.83, "resistivity_times_mean_free_path_along_worst_axis_1e-16_ohm_m2": 12.2}, "ground_state": {"method": "r²SCAN", "program": "dft", "energy_above_hull_meV_per_atom": 13, "magnetic_order": "none"}, "notes_on_the_results": {"notes": ["The plasma frequency is 5.62 eV in the ab plane and 7.15 along c, with a root mean square of 6.17. On their own k-mesh, these sums have 0.31 states per eV and atom at the Fermi level.", "The resistivity times λ is 12.2 × 10⁻¹⁶ Ω m² in the ab plane and 8.83 along c, with a harmonic mean of 10.8."]}, "run_times": {"this_property": ["r²SCAN single point with band energies (10 atoms, 392 k-points, bands at 77 k-points): 22 s on 4 vCPUs (AMD EPYC).", "r²SCAN single point with band energies, 2 runs (10 atoms, 392 k-points): 12 s (bands at 180 k-points) and 17 s (bands at 320 k-points) on 16 vCPUs (AMD EPYC).", "BoltzTraP2, band interpolation and Boltzmann transport, 2 runs (10 atoms, 14 bands): 13 s (180 irreducible k-points) and 16 s (77 irreducible k-points) on 4 vCPUs (AMD EPYC).", "Together these used 11 vCPU-minutes."]}}